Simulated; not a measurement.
{"formula": "LiCrGeO4", "space_group": "Imma", "property": "altermagnetism and spin splitting", "method": {"name": "r²SCAN+U (U = 1 eV on Cr)", "program": "dft", "known_error": "Its classing of a given order agreed with a second analysis for all 137 antiferromagnets in our tests, and r²SCAN overstated the largest splitting by 40% in the one metal that we set against photoemission (Yang et al., arXiv:2405.12575)."}, "notes": ["These values belong to the calculated collinear order, which may well not be the real one, and another order would have others.", "The remaining notes are on the crystal's structure and ground state.", "In our tests on oxides, the gap in r²SCAN with a U missed measured ones by 0.5 eV on average, and was about as often too wide as too narrow.", "r²SCAN+U can choose the wrong magnetic order, or give one to a crystal that really has none."], "caution": "Some of these results are doubtful; see the notes after them.", "structure": {"cell": {"a": 5.756, "b": 5.838, "c": 8.253}, "sites": [["Li", "4e", 0, 0.25, 0.6182], ["Cr", "4a", 0, 0, 0], ["Ge", "4c", 0.25, 0.25, 0.25], ["O", "8h", 0, 0.0295, 0.242], ["O", "8i", 0.2321, 0.25, 0.0231]], "relaxed_in": "r²SCAN+U (U = 1 eV on Cr)", "starting_structure": "a calculated one, made by putting other elements into a structure from the Materials Project or the Crystallography Open Database and relaxing it with the learned potential PET-OMat"}, "values": {"is_altermagnet": true, "largest_spin_moment_within_a_sphere_μB": 2.44, "wave_type": "d", "mean_splitting_in_the_top_1_eV_of_filled_states_eV": 0.022, "mean_splitting_in_the_bottom_1_eV_of_empty_states_eV": 0.13, "largest_splitting_in_those_filled_states_eV": 0.111, "is_clearly_below_other_sorts_of_order": false, "best_other_order_less_best_altermagnet_meV_per_magnetic_atom": -0.1}, "ground_state": {"method": "r²SCAN+U", "program": "dft", "energy_above_hull_meV_per_atom": 0, "magnetic_order": "antiferromagnetic"}, "notes_on_the_results": {"notes": ["In the calculated order, spins are opposed in all of the Cr–Cr pairs at 2.92 Å. The real crystal's pattern can be another.", "It is an altermagnet, of d-wave type. No translation or inversion takes one spin's atoms to the other's, but a twofold rotation does. So the two spins' bands are split, with a sign that changes across two surfaces through Γ. Of the orders that were searched, the best that isn't an altermagnet lies within 0.5 meV per Cr of it, which is too close to rank. That compares the best order of each sort on the structure and k-points of the search's rougher runs, and so leaves out what each gains by relaxing. An order that alternates from cell to cell is no altermagnet. For each of the 4 distinct ways to double the cell, the one that is most like this order was also run, with no atom moved from this order's own relaxed structure. The lowest of those, which alternates across the (101) planes, lies within 0.5 meV per Cr of it, which is too close to rank. The energy that is given for the best other order counts the lowest of the doubled cells too.", "The splittings leave out spin–orbit coupling, and are between each band and the same band of the other spin at its k-point. A mean splitting is over a mesh of 1,009 k-points that is skewed to keep off the planes where symmetry allows no splitting. The largest splitting found in the top 1 eV of the filled states is 0.11 eV, between −0.21 and −0.10 eV from the valence top, at the zone-boundary point k = (0, 0.5, 0.5). Bands are paired in order of energy, which understates a splitting where they cross. Here k is in the reciprocal axes of the conventional cell."]}, "run_times": {"this_property": ["r²SCAN+U single point with band energies (14 atoms, 320 k-points, bands at 504 k-points, spin-polarised): 39 s on 16 vCPUs (Intel Xeon).", "r²SCAN+U single point (14 atoms, 128 k-points, spin-polarised): 28 s on 4 vCPUs (Intel Xeon).", "r²SCAN+U single point, 4 runs (28 atoms, 64 k-points, spin-polarised): 11 to 28 s each on 16 vCPUs (Intel Xeon), summing to 69 s.", "Together these used 31 vCPU-minutes."]}}